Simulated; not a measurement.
{"material": "amorphous SiO₂/largely crystalline HfO₂ with an oxide layer of 75% In and 25% Mg", "family": "dipole layers between amorphous silica and largely crystalline hafnia", "design": {"dopant": "Mg", "codopant": "In", "share": 75}, "added_cations_1e14_per_cm2": {"In": 5.44, "Mg": 1.81}, "method": "Learned potentials made this structure. NEP89 quenched the two films, and PET-MAD relaxed them, and then, with every mass set to 25 u, melted the middle of the stack at 5000 K, held it at 3200 K for 4.5 ps, cooled it to 1400 K in 9 ps and then to 100 K, and relaxed it. r²SCAN at 500 eV (PAW, Γ point, dipole correction) then relaxed it for up to 12 steps, towards 0.12 eV/Å. Atoms tagged 0 stayed where the potentials put them, and those tagged 2 moved as one body. The undoped stacks' and crystalline oxides' values were calculated beforehand in the DFT code, with the same PAW files. A threshold shift is the vacuum step of a blank, which is the same stack with a layer of HfO₂, less this stack's.", "check_against_measurements": "This method missed its check: for six elements, differences between mean shifts were 0.32 V off, where 0.25 was allowed and predicting no change gives 0.44. That supports a large change's direction, and not its size. The other quantities are unchecked. No measured shift was compared for In.", "limits": "There is no silicon channel, gate metal or fixed charge, and the layer was put at the interface by hand. The potentials have no explicit long-range electrostatics. PET-MAD's energies favour large dipoles more than r²SCAN's do, so it probably exaggerates differences between layers. The slab's free faces can set its gap. The melt's height is fixed by an assumed volume for each oxide, which the added thickness mostly repeats.", "note": "This is one small glass. Its step scatters from glass to glass by 0.6 to 1.2 V, depending on the layer, so only the mean of many is a prediction. A state's shares are as the DFT code divides it among the atoms, and another division would give other shares.", "zero_of_the_shifts": "The blank only adds HfO₂ to HfO₂, which should shift nothing, yet its vacuum step lies 0.26 ± 0.05 V from that of the stack with no layer, for an unknown cause. So the zero of these shifts is unsure by about that much, and those from the blank were mostly more negative than the measured ones.", "threshold_shift_of_all_cells_V": {"mean": -0.276, "standard_error": 0.065, "cells": 128, "mean_from_the_stack_with_no_layer": -0.012}, "r2SCAN": {"vacuum_step_hafnia_less_silica_eV": -1.323, "slab_gap_eV": 2.917, "highest_filled_state_shares": {"O": 0.95, "Si": 0.0, "Hf": 0.04, "In": 0.0, "Mg": 0.0}, "lowest_empty_state_shares": {"O": 0.55, "Si": 0.02, "Hf": 0.04, "In": 0.38, "Mg": 0.0}, "threshold_shift_V": -0.299, "largest_force_left_eV_per_angstrom": 0.092, "dopants": {"In": {"effective_coordination_number": 4.57, "oxygen_bond_angstrom": 2.12, "share_of_its_oxygens_on_Si": 0.48, "share_of_its_oxygens_on_Hf": 0.57}, "Mg": {"effective_coordination_number": 3.97, "oxygen_bond_angstrom": 2.036, "share_of_its_oxygens_on_Si": 0.38, "share_of_its_oxygens_on_Hf": 0.75}}, "Si_O_Si_bridges": 42, "oxygens_on_one_Si": 12, "O_O_bonds": 0}, "structure_from_the_learned_potentials": {"cell_angstrom": [10.5, 10.5, 29.0], "elements": "O Si O Si O O O Si Si Si Si O O O O O O O Si O O O O O O O O Si Si O O O Si Si Si Si O O O O O Si O Si Si O O Si O O O Si Si Si O O Si O O O O O O O O O O Si Si O O Si O O O O Hf O Hf O Hf O O O O O O O Hf O O O O Hf O Hf Hf Hf Hf Hf O O O O O O O O Hf Hf O O O O O O O O Hf Hf O O Hf O Hf O O Hf O Hf O Hf O O Hf O Hf O Hf Hf O Hf O O O In In In O O In O Mg O O O Mg O In In O O O", "tags": "1110001101110111100011001101110100101100111100011110000000010000010000011221121111111212211212212211222212111121112221121222222221121121221211221111111111111111111", "positions_angstrom": [[7.825, 6.41, 12.914], [1.334, 4.791, 13.548], [6.357, 2.586, 9.996], [8.991, 2.382, 6.519], [5.299, 9.043, 7.419], [9.316, 6.219, 5.433], [4.724, 3.04, 12.287], [7.94, 0.395, 11.638], [4.609, 7.704, 8.002], [1.629, 9.594, 13.676], [6.158, 2.726, 11.63], [6.787, 1.376, 12.281], [9.418, 9.768, 7.781], [1.523, 3.208, 13.63], [6.941, 5.614, 9.825], [5.501, 6.203, 11.88], [4.308, 5.095, 9.789], [3.86, 3.095, 8.307], [1.38, 1.75, 6.878], [6.755, 5.609, 5.426], [8.172, 0.081, 14.946], [4.909, 7.563, 9.608], [10.026, 8.776, 5.432], [5.055, 3.831, 6.167], [1.501, 7.036, 10.39], [9.263, 0.404, 12.587], [8.08, 2.36, 7.873], [5.449, 6.141, 10.224], [0.787, 5.558, 10.499], [2.84, 0.123, 13.47], [10.437, 7.407, 7.631], [8.45, 1.055, 10.24], [5.292, 5.45, 6.1], [2.692, 6.386, 6.45], [2.514, 0.651, 9.539], [8.342, 5.941, 9.059], [4.86, 8.815, 13.93], [9.748, 5.553, 9.878], [0.071, 2.704, 6.792], [8.96, 0.892, 5.815], [1.802, 4.464, 9.829], [9.335, 10.064, 13.964], [0.722, 5.296, 12.119], [1.094, 8.587, 10.693], [9.948, 10.167, 6.283], [8.339, 5.241, 7.618], [8.464, 3.611, 5.6], [7.393, 1.627, 9.149], [7.265, 9.44, 11.56], [1.878, 9.674, 9.842], [7.096, 3.983, 12.103], [4.161, 2.634, 6.785], [5.199, 0.071, 7.934], [8.218, 5.172, 5.999], [0.951, 0.298, 6.28], [2.693, 2.35, 6.113], [10.4, 7.28, 6.0], [2.547, 5.174, 7.544], [3.906, 0.121, 8.912], [10.084, 8.695, 10.137], [8.208, 7.57, 8.9], [5.4, 6.366, 7.466], [3.919, 6.022, 5.416], [6.625, 0.3, 8.641], [1.715, 1.569, 8.442], [2.575, 1.524, 10.838], [4.995, 1.237, 6.807], [9.597, 8.398, 8.631], [3.162, 4.442, 8.871], [3.12, 7.67, 7.344], [1.366, 6.71, 5.599], [6.627, 5.353, 12.78], [4.569, 6.186, 16.04], [1.804, 9.678, 23.58], [1.805, 6.18, 23.584], [7.731, 0.418, 18.264], [6.192, 7.803, 19.4], [1.802, 2.678, 23.58], [1.836, 0.6, 19.647], [6.056, 5.137, 14.305], [4.704, 4.459, 18.89], [1.569, 8.052, 17.831], [3.751, 2.22, 14.994], [4.374, 7.356, 18.699], [8.452, 5.596, 15.805], [4.209, 4.43, 21.57], [2.652, 0.19, 16.275], [9.458, 4.436, 21.569], [2.954, 7.929, 23.155], [5.806, 9.686, 19.915], [0.252, 9.772, 19.929], [9.462, 7.928, 21.571], [2.915, 9.529, 19.772], [2.951, 0.928, 23.152], [6.729, 0.931, 21.767], [7.568, 9.628, 16.589], [0.368, 9.678, 22.05], [5.619, 6.18, 22.054], [0.973, 9.515, 16.688], [7.822, 4.9, 19.523], [9.455, 0.935, 21.568], [1.484, 4.43, 21.766], [9.495, 9.682, 23.518], [9.493, 2.682, 23.52], [5.871, 5.836, 20.031], [9.496, 6.18, 23.526], [4.116, 3.618, 17.131], [0.673, 6.414, 19.941], [2.619, 7.612, 19.472], [9.878, 4.307, 16.432], [6.733, 4.431, 21.764], [2.854, 5.208, 19.196], [0.65, 2.585, 19.868], [9.54, 9.19, 17.019], [4.205, 0.93, 21.57], [7.056, 6.18, 23.583], [4.246, 9.681, 23.528], [7.064, 8.015, 15.22], [2.631, 2.155, 16.882], [8.2, 0.93, 23.152], [9.217, 2.533, 16.816], [4.246, 6.177, 23.523], [8.205, 7.929, 23.154], [1.488, 7.929, 21.764], [2.951, 4.428, 23.154], [7.052, 2.682, 23.581], [6.736, 7.928, 21.766], [5.615, 2.681, 22.054], [7.054, 9.678, 23.581], [9.28, 1.597, 18.566], [0.826, 0.835, 17.822], [5.616, 9.679, 22.055], [9.68, 4.944, 18.314], [8.149, 6.891, 19.519], [0.366, 2.68, 22.051], [5.681, 0.125, 16.698], [8.203, 4.43, 23.154], [1.48, 0.929, 21.763], [1.006, 4.502, 19.222], [0.368, 6.181, 22.054], [5.502, 2.826, 19.739], [6.616, 6.333, 16.239], [4.211, 7.935, 21.573], [4.242, 2.679, 23.522], [6.808, 7.939, 17.556], [4.374, 0.063, 15.068], [3.639, 7.292, 14.593], [2.951, 2.09, 12.698], [3.369, 1.541, 18.605], [2.833, 5.446, 13.929], [5.568, 0.913, 18.764], [1.214, 8.878, 12.296], [9.26, 6.6, 14.228], [0.386, 10.335, 14.527], [8.315, 2.963, 19.499], [1.931, 8.466, 14.849], [9.816, 7.961, 19.522], [1.276, 3.734, 17.246], [6.92, 8.349, 13.185], [4.318, 4.231, 15.056], [6.574, 4.955, 17.866], [9.236, 8.484, 13.746], [0.24, 5.265, 14.676]]}, "structure_after_r2SCAN": {"cell_angstrom": [10.5, 10.5, 29.0], "elements": "O Si O Si O O O Si Si Si Si O O O O O O O Si O O O O O O O O Si Si O O O Si Si Si Si O O O O O Si O Si Si O O Si O O O Si Si Si O O Si O O O O O O O O O O Si Si O O Si O O O O Hf O Hf O Hf O O O O O O O Hf O O O O Hf O Hf Hf Hf Hf Hf O O O O O O O O Hf Hf O O O O O O O O Hf Hf O O Hf O Hf O O Hf O Hf O Hf O O Hf O Hf O Hf Hf O Hf O O O In In In O O In O Mg O O O Mg O In In O O O", "tags": "1110001101110111100011001101110100101100111100011110000000010000010000011221121111111212211212212211222212111121112221121222222221121121221211221111111111111111111", "positions_angstrom": [[8.04, 6.34, 12.718], [1.533, 4.717, 13.422], [6.405, 2.512, 9.994], [8.991, 2.382, 6.519], [5.299, 9.043, 7.419], [9.316, 6.219, 5.433], [4.92, 2.951, 12.308], [8.156, 0.36, 11.559], [4.609, 7.704, 8.002], [1.908, 9.462, 13.509], [6.342, 2.652, 11.622], [7.044, 1.342, 12.276], [9.418, 9.768, 7.781], [1.656, 3.129, 13.486], [6.931, 5.592, 9.785], [5.607, 6.137, 11.866], [4.285, 5.087, 9.824], [3.86, 3.095, 8.307], [1.38, 1.75, 6.878], [6.755, 5.609, 5.426], [8.443, -0.074, 14.74], [4.904, 7.545, 9.612], [10.026, 8.776, 5.432], [5.055, 3.831, 6.167], [1.536, 6.968, 10.231], [9.535, 0.309, 12.418], [8.08, 2.36, 7.873], [5.454, 6.12, 10.213], [0.798, 5.514, 10.438], [3.136, -0.036, 13.297], [10.437, 7.407, 7.631], [8.571, 1.042, 10.147], [5.292, 5.45, 6.1], [2.692, 6.386, 6.45], [2.495, 0.615, 9.507], [8.342, 5.941, 9.059], [5.145, 8.69, 13.774], [9.743, 5.528, 9.869], [0.071, 2.704, 6.792], [8.96, 0.892, 5.815], [1.791, 4.394, 9.792], [9.628, 9.934, 13.774], [0.802, 5.297, 12.068], [1.162, 8.516, 10.565], [9.948, 10.167, 6.283], [8.339, 5.241, 7.618], [8.464, 3.611, 5.6], [7.441, 1.59, 9.129], [7.453, 9.425, 11.448], [1.852, 9.622, 9.661], [7.293, 3.928, 11.963], [4.161, 2.634, 6.785], [5.199, 0.071, 7.934], [8.218, 5.172, 5.999], [0.951, 0.298, 6.28], [2.693, 2.35, 6.113], [10.4, 7.28, 6.0], [2.547, 5.174, 7.544], [3.906, 0.121, 8.912], [10.111, 8.641, 10.136], [8.208, 7.57, 8.9], [5.4, 6.366, 7.466], [3.919, 6.022, 5.416], [6.625, 0.3, 8.641], [1.715, 1.569, 8.442], [2.529, 1.425, 10.848], [4.995, 1.237, 6.807], [9.597, 8.398, 8.631], [3.162, 4.442, 8.871], [3.12, 7.67, 7.344], [1.366, 6.71, 5.599], [6.835, 5.293, 12.647], [4.823, 6.065, 15.827], [2.029, 9.584, 23.328], [2.03, 6.086, 23.332], [8.002, 0.28, 18.097], [6.447, 7.691, 19.17], [2.027, 2.583, 23.329], [2.139, 0.498, 19.438], [6.34, 4.995, 14.173], [4.954, 4.362, 18.643], [1.858, 7.905, 17.575], [3.944, 2.091, 14.805], [4.644, 7.271, 18.43], [8.68, 5.413, 15.578], [4.434, 4.336, 21.319], [2.96, 0.038, 16.094], [9.684, 4.341, 21.318], [3.18, 7.834, 22.904], [6.043, 9.575, 19.678], [0.475, 9.72, 19.667], [9.687, 7.834, 21.319], [3.141, 9.389, 19.562], [3.176, 0.834, 22.901], [6.955, 0.836, 21.515], [7.858, 9.5, 16.408], [0.594, 9.584, 21.799], [5.845, 6.085, 21.803], [1.27, 9.396, 16.482], [8.066, 4.747, 19.328], [9.68, 0.84, 21.316], [1.709, 4.336, 21.514], [9.72, 9.588, 23.267], [9.718, 2.588, 23.268], [6.085, 5.732, 19.793], [9.722, 6.086, 23.274], [4.362, 3.498, 16.905], [0.916, 6.32, 19.69], [2.887, 7.476, 19.215], [10.109, 4.139, 16.237], [6.959, 4.337, 21.513], [3.101, 5.114, 18.947], [0.916, 2.48, 19.636], [9.829, 9.124, 16.867], [4.43, 0.835, 21.318], [7.281, 6.085, 23.332], [4.471, 9.586, 23.276], [7.373, 7.883, 15.043], [2.876, 2.024, 16.686], [8.426, 0.836, 22.9], [9.523, 2.339, 16.637], [4.471, 6.083, 23.272], [8.43, 7.835, 22.903], [1.714, 7.835, 21.513], [3.176, 4.333, 22.903], [7.278, 2.588, 23.33], [6.961, 7.834, 21.514], [5.841, 2.587, 21.802], [7.28, 9.584, 23.329], [9.587, 1.421, 18.401], [1.156, 0.744, 17.601], [5.842, 9.584, 21.804], [9.917, 4.812, 18.093], [8.408, 6.724, 19.331], [0.591, 2.586, 21.8], [5.995, 0.026, 16.49], [8.428, 4.336, 22.902], [1.705, 0.835, 21.512], [1.25, 4.399, 18.981], [0.593, 6.086, 21.803], [5.778, 2.749, 19.511], [6.882, 6.19, 16.041], [4.436, 7.841, 21.322], [4.468, 2.585, 23.271], [7.141, 7.806, 17.367], [4.665, -0.067, 14.894], [3.913, 7.149, 14.355], [3.125, 1.979, 12.652], [3.672, 1.425, 18.393], [3.067, 5.318, 13.709], [5.88, 0.828, 18.55], [1.45, 8.777, 12.138], [9.517, 6.466, 14.03], [0.673, 10.22, 14.353], [8.606, 2.822, 19.267], [2.207, 8.324, 14.661], [10.05, 7.86, 19.269], [1.532, 3.619, 17.041], [7.18, 8.277, 13.041], [4.568, 4.099, 14.842], [6.82, 4.827, 17.65], [9.543, 8.356, 13.547], [0.526, 5.21, 14.605]]}, "run_times": ["melt and quench of 2 cells with the learned potential PET-MAD, 64 runs (163 atoms): 2,043 to 5,865 s each on 4 vCPUs (AMD EPYC, Intel Xeon).", "r²SCAN relaxation, 128 runs (163 atoms): 87 to 713 s each on 16 vCPUs (AMD EPYC, Intel Xeon).", "HSE06 single point, 4 runs (163 atoms): 634 to 851 s each on 16 vCPUs (AMD EPYC, Intel Xeon)."]}